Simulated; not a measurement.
{"formula": "LiInS2", "space_group": "Pna2_1", "property": "lattice thermal conductivity", "of": {"temperature_K": 300}, "method": {"name": "the phonons' Boltzmann equation with three-phonon, four-phonon and isotope scattering, and wave-like tunnelling between branches, on forces from r²SCAN", "program": "The DFT code, phono3py 4.13 and FourPhonon 1.3, with our own scripts for the force constants", "known_error": "In our test of r²SCAN near 300 K on 44 crystals that are bonded in three dimensions, it lay typically 13% above single crystals' measured values and 50% above polycrystals', and one in ten was off by a factor of 2."}, "notes": ["The conductivity is a mean over directions, for the perfect lattice as it is at 0 K, whether or not that survives to this temperature.", "The force constants were fitted to the forces in 86 randomly displaced supercells, with Born charges found by perturbation theory with r²SCAN.", "The strongest bonds set the cubic forces' share, which says little of a loosely held atom.", "The carriers' medians are weighted by the heat that each mode carries, and that of the free path needn't be the product of the other two. These medians follow whichever modes still carry the heat, so more scattering can raise them.", "Branches are counted from the lowest at each wavevector.", "The phonons' mesh has 441 wavevectors, and a listed mode's share of the heat is that of all its equivalent wavevectors together. The modes nearest Γ also stand for the longer waves that the mesh misses, so their shares, and those of the lowest frequencies, depend on the mesh.", "Tunnelling between branches is in the conductivity, and is left out of the shares of the heat and of the medians.", "An element's sites are numbered in the order in which the structure lists them.", "Wavevectors q are in the reciprocal axes of the conventional cell.", "The remaining notes are on the crystal's structure and ground state.", "The gap in r²SCAN is typically 20 to 30% too narrow, by our tests."], "structure": {"cell": {"a": 6.934, "b": 8.095, "c": 6.527}, "sites": [["Li", "4a", 0.0852, 0.1242, 0], ["In", "4a", 0.0812, 0.6256, 0.0019], ["S", "4a", 0.081, 0.6279, 0.3818], ["S", "4a", 0.083, 0.1231, 0.3751]], "relaxed_in": "r²SCAN", "starting_structure": "a measured one from the Crystallography Open Database"}, "values": {"conductivity_W_per_m_K": 6.5, "conductivity_by_axis_W_per_m_K": {"a": 6.1, "b": 6.0, "c": 7.3}, "isotopically_pure_conductivity_W_per_m_K": 6.5, "conductivity_in_100_nm_grains_W_per_m_K": 3.3, "conductivity_by_axis_within_one_100_nm_grain_W_per_m_K": {"a": 3.1, "b": 3.0, "c": 3.7}, "frequency_below_which_heat_is_carried_in_100_nm_grains_cm-1": {"50%": 50, "90%": 105}, "percent_of_heat_by_the_lowest_three_branches_in_100_nm_grains": 58, "lattice_thermal_diffusivity_mm2_per_s": 4.0, "isochoric_heat_capacity_MJ_per_m3_K": 1.6, "heat_carriers": {"median_free_path_nm": 100, "median_speed_km_per_s": 2.0, "median_lifetime_ps": 42, "percent_of_heat_capacity_that_carries_half_the_heat": 0.97}, "frequency_below_which_heat_is_carried_cm-1": {"50%": 37, "90%": 91}, "percent_of_heat_by_frequency_cm-1": {"0 to 20": 19, "20 to 40": 37, "40 to 60": 23, "60 to 80": 7, "80 to 100": 7, "100 to 120": 2, "over 120": 4}, "percent_of_heat_by_branch": {"1": 30, "2": 29, "3": 16, "4": 2, "5": 3, "6": 1, "7 to 48": 18}, "modes_that_carry_the_most_heat": [{"branch": 2, "at": "q = (0, 0, 1/9)", "equivalent_wavevectors": 2, "frequency_cm-1": 12, "speed_km_per_s": 2.1, "lifetime_ps": 420, "percent_of_heat": 2.5}, {"branch": 1, "at": "q = (1/7, 1/7, 1/9)", "equivalent_wavevectors": 8, "frequency_cm-1": 23, "speed_km_per_s": 2.1, "lifetime_ps": 110, "percent_of_heat": 2.4}, {"branch": 2, "at": "q = (1/7, 1/7, 1/9)", "equivalent_wavevectors": 8, "frequency_cm-1": 24, "speed_km_per_s": 2.4, "lifetime_ps": 90, "percent_of_heat": 2.3}, {"branch": 3, "at": "q = (0, 0, 1/9)", "equivalent_wavevectors": 2, "frequency_cm-1": 28, "speed_km_per_s": 4.6, "lifetime_ps": 72, "percent_of_heat": 2.0}, {"branch": 1, "at": "q = (0, 1/7, 0)", "equivalent_wavevectors": 2, "frequency_cm-1": 13, "speed_km_per_s": 2.2, "lifetime_ps": 280, "percent_of_heat": 2.0}, {"branch": 3, "at": "q = (0, 1/7, 0)", "equivalent_wavevectors": 2, "frequency_cm-1": 24, "speed_km_per_s": 3.9, "lifetime_ps": 91, "percent_of_heat": 1.9}, {"branch": 1, "at": "q = (1/7, 0, 1/9)", "equivalent_wavevectors": 4, "frequency_cm-1": 20, "speed_km_per_s": 2.1, "lifetime_ps": 150, "percent_of_heat": 1.8}, {"branch": 3, "at": "q = (1/7, 0, 0)", "equivalent_wavevectors": 2, "frequency_cm-1": 30, "speed_km_per_s": 4.1, "lifetime_ps": 61, "percent_of_heat": 1.8}], "heat_capacity_weighted_anharmonic_linewidth_percent_of_frequency": 1.2, "cubic_forces_at_classical_thermal_displacements_percent_of_harmonic": 22, "four_phonon_percent_of_heat_carrying_phonons_scattering": 11, "tunnelling_percent_of_conductivity": 2}, "measured": ["The measured thermal conductivity of the lattice is 6 W/(m K), along a, at 300 K, on a single crystal (quoted by Fossier et al., arXiv:physics/0307082, 2003). In this crystal's measurements the axes have been renamed where needed, so that they should be the calculated cell's. The papers may name them otherwise.", "The measured thermal conductivity of the lattice is 6.2 W/(m K), along b, at 300 K, on a single crystal (quoted by Fossier et al., arXiv:physics/0307082, 2003). In this crystal's measurements the axes have been renamed where needed, so that they should be the calculated cell's. The papers may name them otherwise.", "The measured thermal conductivity of the lattice is 7.6 W/(m K), along c, at 300 K, on a single crystal (quoted by Fossier et al., arXiv:physics/0307082, 2003). In this crystal's measurements the axes have been renamed where needed, so that they should be the calculated cell's. The papers may name them otherwise.", "Defects scatter too, so a real sample's value tends to lie below a perfect crystal's.", "Measured: thermal conductivity 0.076 W/(cm K).", "Measured: thermal conductivity 7.6 W/(m K) (along c, 300 K).", "Measured: thermal conductivity 0.076 W/(cm K), or 7.6 W/(m K)."], "ground_state": {"method": "r²SCAN", "program": "dft", "energy_above_hull_meV_per_atom": 0, "magnetic_order": "none"}, "notes_on_the_results": {"notes": ["The conductivity would be 13% higher without four-phonon scattering, and unchanged in the relaxation-time approximation.", "Our own correction for the longest sound waves, which phono3py's mesh samples poorly, gives 14% of the conductivity.", "The grains' walls are taken to scatter every phonon. The conductivity in grains includes 0.10 W/(m K) of tunnelling, which was calculated again with the walls' scattering added to the modes' widths. The values by axis within one grain include tunnelling.", "By the fitted force constants, the lowest optical mode at Γ is 56 cm⁻¹, moving the atoms mostly along a, with 77% of its kinetic energy on In and 22% on S (17% on S2); and the lowest mode of the waves that double the cell, at q = (0, 1/2, 0), is 42 cm⁻¹, with 71% of its kinetic energy on In and 27% on S (15% on S2 and 12% on S1). A mode can be low because its atoms are heavy, so these shares needn't show which atom is held most loosely.", "A separate calculation of its harmonic spectrum, by frozen waves, found no imaginary mode at its own wavevectors."]}, "run_times": {"this_property": ["Drawing of randomly displaced supercells: 2 s on 4 vCPUs (AMD EPYC).", "r²SCAN single point, 90 runs: from 5 s (48 atoms, 6 k-points) to 33 s (80 atoms, 12 k-points) on 16 vCPUs, summing to 17 min.", "r²SCAN DFPT permittivity and Born charges with their ground state (16 atoms, 48 k-points, further k-points of its own for the field's response): 1.8 min on 4 vCPUs (Intel Xeon 6975P-C).", "phono3py and FourPhonon, phonon Boltzmann transport with three-phonon scattering and randomly sampled four-phonon processes, after a fit of force constants to given forces (16 atoms, 441 three-phonon q-points): 4.7 min on 16 vCPUs (AMD EPYC).", "Together these used 6.0 vCPU-hours."]}}